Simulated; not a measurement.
{"formula": "LaPt2AuSi", "space_group": "P4/nmm", "property": "Mössbauer parameters", "of": {"nucleus": "197Au"}, "method": {"name": "r²SCAN", "program": "dft", "known_error": "Those of linear gold(I) were 11 to 38% too small, and those of square-planar gold(III) up to 1.9 mm/s off, most of all where the measured one is near zero."}, "notes": ["Spin–orbit coupling is left out, which can move the gradients at and beside Pt and Au. In our tests it moved some heavy elements' by next to nothing, and Bi's in Bi₂Se₃ by over half."], "structure": {"origin_choice": 2, "cell": {"a": 4.205, "c": 10.997}, "sites": [["La", "2c", 0.25, 0.25, 0.2525], ["Pt", "2a", 0.75, 0.25, 0], ["Pt", "2c", 0.25, 0.25, 0.6739], ["Au", "2b", 0.75, 0.25, 0.5], ["Si", "2c", 0.25, 0.25, 0.8856]], "relaxed_in": "r²SCAN", "starting_structure": "a guess, made by putting other elements into another crystal's structure, and relaxing or resizing it with learned potentials"}, "values": {"sites": {"Au": {"isomer_shift_mm_per_s": null, "quadrupole_splitting_mm_per_s": 0.58, "Vzz_1e21_V_per_m2": 5.45, "asymmetry": 0, "Vzz_axis": "along c"}}}, "ground_state": {"method": "r²SCAN", "program": "dft", "energy_above_hull_meV_per_atom": 0, "magnetic_order": "none"}, "notes_on_the_results": {"notes": ["The parameters are for atoms at rest. Velocities are for the γ ray of 77.3 keV. The splitting has the sign of eQVzz, for the ground level's tabulated quadrupole moment Q of +547 mb (Stone, IAEA, INDC(NDS)-0833, 2021).", "At Au the isomer shift comes out as +2.43 mm/s.", "At Au, a coarser mesh of k-points changes the quadrupole splitting by 0.05 mm/s.", "By Löwdin's projections in the DFT code, Au's d orbitals hold 9.69 electrons, and dxy + dx²−y² − (dxz + dyz)/2 − dz² is +0.02, with z along the axis of Vzz. These counts move charge from anions to cations, so they compare only between sites with like neighbours, and to about 0.03 electron. A positive imbalance makes Vzz more positive, but uneven p orbitals, which aren't counted, often outweigh it.", "The isomer shift is against a source in Pt, from the density at the nucleus by a straight line that is fitted to the measured shifts of 12 sites. It misses those by nearly a fifth of their range, so the shift isn't given as a value."]}, "run_times": {"this_property": ["r²SCAN single point with electric field gradients (10 atoms, 1,960 k-points): 90 s on 4 vCPUs (Intel Xeon).", "r²SCAN single point with electric field gradients on a coarser k-mesh as a check (10 atoms, 968 k-points): 48 s on 4 vCPUs (Intel Xeon).", "r²SCAN single point (10 atoms, 432 k-points): 19 s on 4 vCPUs (AMD EPYC).", "Together these used 10 vCPU-minutes."]}}